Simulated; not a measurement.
{"film": "amorphous In–Zn oxide (In:Zn = 1:1)", "defect": "one added H", "method": "Plane-wave PAW DFT in VASP 6.6.1, with the potentials In_d, Ga_d_GW, Zn, O and H, at 450 eV, in a periodic amorphous cell of about 72 metal atoms, made self-consistent at the one k-point (¼, ¼, ¼). Each run begins with a rough one in PBEsol, which in a charged cell gives a BRMIX warning, as it starts from neutral atoms. Every run is a single point at a structure that r²SCAN relaxed in our DFT code, in a cell that a learned potential had quenched. A defect's structure is a minimum from a search about one site. It needn't be the lowest there, nor its charge the stable one. The cell has one defect for about 100 O, and a uniform background cancels any charge. Its O are matched to the perfect film's by the least movement, which also names any vacant site, and a distance from the defect is from the nearest of that site and its H. r²SCAN and LAK are meta-GGAs, and HSE06 is a screened hybrid. A shift is a core electron's binding energy, as XPS sees it, less its element's mean in the perfect cell. An initial-state shift has no hole, and is that of the depth of r²SCAN's 1s level, for the metals too. A shift with the hole comes from the cost in total energy of taking an electron from one atom's O 1s, In 3d, Ga 2p or Zn 2p shell and out of the cell, while the valence electrons relax, without spin, and the atoms and the other core electrons are held. That cost less the 1s level's depth is set against its mean over eight O, or two atoms of that metal, drawn at random from the perfect cell, and the difference is added to the initial-state shift. A defect's cell is aligned with the perfect one on the levels of the half of the atoms that lie furthest from the defect. The atoms described are any hydroxyl's O, the nearest metal to any H on metal and, where electrons are trapped, the nearby metal or pair of metals whose spheres gain most s electrons in r²SCAN. Beside an H, those must also match the metals that hold the electrons in our DFT code. If that leaves no O or no metal, the most changed one is added, which is that within 4 Å whose 1s level the defect moves most, up or down. In, Ga and Zn count as bonded to O within 2.65, 2.35 and 2.5 Å, and to H within 2.45, 2.2 and 2.25, and H to O within 1.3.", "film's_making": "The film is modelled by 7 cubic, periodic and stoichiometric cells of 162 atoms, with no surface and no hydrogen of their own. A learned potential cooled each from a melt, at 10 K/ps from 1,900 to 700 K, at no pressure. 5 more of this film's cells were dropped for beginning to crystallise. r²SCAN relaxed the cells to zero pressure, though a cube keeps a shear stress of about 1 GPa, and aged them: it put a vacancy (neutral, and +2) or a proton at each O, or a hydride beside each metal atom, relaxed, undid that and relaxed again, and kept any form that was over 0.04 eV lower with no O–O or metal–metal bond. A wider search can still find lower ones. A sputtered or ALD film isn't made so, and its structure may differ.", "known_errors": "An initial-state shift can have the wrong sign beside a defect: in our first 450 or so defects, r²SCAN's hole added 0.4 to 1.0 eV at a hydroxyl, and took 0.3 to 1.0 eV from a metal with trapped electrons, 0.2 ± 0.1 from a hydride's metal and 0.1 ± 0.2 from an O beside a vacancy. Beside a charged defect that was alone, with no free carriers, the shifts would be roughly 0.2 eV higher for each positive charge and lower for each negative one, which can be 100% of them, and that isn't added. The few drawn atoms leave the zero of the shifts with a hole unsure by about 0.04 eV, or 8% of a shift of 0.5 eV. In five defects' cells, a cutoff of 600 eV or four k-points moved r²SCAN's shifts by at most 0.01 eV, or 2% of their mean size. Between gases, such shifts were within about 5% of those of PySCF with all electrons, though each metal had only two or three gases. No larger cell was tried, and no second code has repeated a film.", "lab_check": "Against hydroxyls' measured O 1s shifts in eight crystalline hydroxides and oxyhydroxides, r²SCAN's were 14% (0.16 eV) off on average, mostly too small, which passes our bar of 25%. LAK's and HSE06's were 12% off. In amorphous InGaZnO₄, ZnGa₂O₄ and ZnAl₂O₄, seven separations of O 1s from a metal's line, less the same in that metal's own oxide, were 92% (0.23 eV) off in r²SCAN, which misses that bar, though the sources themselves scatter by 0.1 to 0.3 eV. The shifts of metal–metal bonds in GaSe and InSe had the right sign and were 33% too small, but are too few for a test. No shift at a vacancy or a hydride was checked.", "series": "XPS shifts: added H atoms in amorphous In–Zn oxide (In:Zn = 1:1)", "cell": {"name": "cell 2, site 93", "atoms_with_no_defect": "In36 Zn36 O90", "side_Å": 12.77, "film's_density_g/cm³": 6.32}, "charge": "−1", "hydrogen_is": "H on metal", "atoms_within_4_Å_of_the_defect_or_described_below,_by_their_numbers_in_this_cell,_xyz_in_Å": "H 162: 0.00 0.00 0.00; Zn 37: -0.77 -0.04 1.51; Zn 50: -0.14 -0.98 -1.55; In 10: 0.25 1.95 -0.99; O 121: 1.87 -0.82 -1.72; O 107: 0.40 2.43 1.09; O 156: -1.89 1.69 -0.99; O 93: -1.59 -1.77 1.51; O 158: 0.08 0.82 -2.88; O 146: -2.08 -1.20 -1.81; O 139: 0.52 0.07 2.98; O 128: 0.32 -2.91 -0.97; Zn 66: 1.60 1.60 2.41; Zn 52: -2.95 -1.56 0.09; O 149: -2.27 1.08 2.20; O 161: 2.40 1.87 -1.45; In 13: 3.43 0.24 -0.52; In 11: -0.30 -3.33 1.07; O 136: 3.23 0.77 1.56; Zn 58: -3.42 1.65 0.67; O 97: 1.35 -2.89 2.18; In 21: -1.25 2.96 2.17; In 25: 2.43 -2.88 -1.26", "about_this_form": ["This form came from a search for H on metal, which usually isn't the lowest at this charge: in r²SCAN a hydroxyl beside a metal–metal bond is often lower.", "The film doesn't go back once this defect is undone, so its changes include a lasting rearrangement."], "atoms": [{"line": "O 1s of atom 121", "is": "the most changed O within 4 Å", "neighbours_(and_how_many_O_each_metal_has)": "Zn at 2.02 Å (4 O), In at 2.18 Å (6 O), In at 2.19 Å (5 O), In at 2.23 Å (6 O)", "from_the_defect_Å": 2.67, "in_the_perfect_film": "Zn at 2.00 Å (4 O), Zn at 2.06 Å (4 O), In at 2.16 Å (6 O), In at 2.32 Å (5 O)", "moved_from_there_Å": 2.13, "initial-state_shift_in_r²SCAN_eV": -0.56, "of_which_the_change_from_the_perfect_film_eV": -0.48, "shift_with_the_hole_eV": {"r²SCAN": -0.53, "LAK": -0.55, "HSE06": -0.53}}, {"line": "Zn 2p of atom 37", "is": "the nearest metal to an H on metal", "neighbours": "O at 1.92, 1.96 and 2.00 Å; H at 1.69 Å; nearest metal Zn at 3.01 Å", "from_the_defect_Å": 1.69, "in_the_perfect_film": "O at 1.93, 1.95, 2.05 and 2.06 Å; nearest metal Zn at 2.96 Å", "moved_from_there_Å": 0.18, "initial-state_shift_in_r²SCAN_eV": 0.35, "of_which_the_change_from_the_perfect_film_eV": 0.46, "shift_with_the_hole_eV": {"r²SCAN": 0.13, "LAK": 0.09, "HSE06": 0.11}}], "other_atoms_within_4_Å": {"columns": "the atom (and its neighbours), its distance from the defect in Å, its initial-state shift in r²SCAN, and the change in that from the perfect film, in eV", "rows": ["Zn 50 (4 O and 1 H, was 4 O) 1.84 0.31 0.07", "In 10 (5 O and 1 H, was 6 O) 2.20 -0.03 0.24", "O 107 (In2Zn) 2.69 -0.08 0.15", "O 156 (In3Zn) 2.72 -0.56 -0.07", "O 93 (InZn3) 2.82 -0.08 -0.10", "O 158 (In2Zn2) 2.99 -0.06 -0.44", "O 146 (InZn3) 3.01 -0.09 -0.15", "O 139 (InZn3) 3.02 0.19 0.18", "O 128 (In2Zn2) 3.09 0.07 -0.42", "Zn 66 (4 O) 3.30 0.34 0.14", "Zn 52 (4 O) 3.33 -0.28 -0.10", "O 149 (InZn3) 3.34 0.00 0.15", "O 161 (In4) 3.37 0.48 -0.16", "In 13 (6 O, was 5 O) 3.47 0.30 -0.32", "In 11 (5 O) 3.51 -0.11 -0.26", "O 136 (InZn3) 3.67 0.66 0.06", "Zn 58 (5 O) 3.86 -0.40 -0.02", "O 97 (InZn2) 3.86 -0.29 -0.12", "In 21 (5 O) 3.88 0.09 0.15", "In 25 (5 O) 3.97 -0.13 -0.34"]}, "initial-state_shifts_in_r²SCAN_of_the_cell's_90_O": {"mean_change_from_the_perfect_film_of_the_12_within_4_Å_eV": -0.12, "greatest_eV": {"here": 0.66, "at_the_same_sites_in_the_perfect_film": 0.64}, "number_over_+0.8_eV": {"here": 0, "at_the_same_sites_in_the_perfect_film": 0}}, "rough_addition_to_the_shifts_beside_the_defect_if_it_were_alone,_with_no_background_or_free_carriers,_as_a_point_charge_in_the_film's_calculated_static_permittivity_eV": -0.18, "mean_seconds_for_one_hole_on_16_vCPUs,_with_the_last_two_starting_from_r²SCAN's_orbitals": {"the start in PBEsol": 262, "r²SCAN": 545, "LAK": 602, "HSE06": 2380}, "run_times": ["r²SCAN ground state, with core levels and field gradients, in VASP, 2 runs (162 to 163 atoms): 712 to 1,083 s each on 16 vCPUs (AMD EPYC, Intel Xeon).", "single points with a core hole in r²SCAN, then LAK, then HSE06, in VASP, 2 runs (163 atoms): 2,882 to 4,699 s each on 16 vCPUs (AMD EPYC).", "LAK ground state, with core levels and field gradients, in VASP (163 atoms): 888 s on 16 vCPUs (AMD EPYC).", "HSE06 ground state, with core levels and field gradients, in VASP (163 atoms): 2,234 s on 16 vCPUs (Intel Xeon)."]}